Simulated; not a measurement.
{"material": "amorphous B₀.₉Si₀.₁O₁.₁₃N₀.₂₈ on GaAs", "family": "amorphous insulators on silicon, germanium and other cubic channels", "design": {"channel": "GaAs", "host": "B", "guest": "Si", "share": 0.1, "nitrogen": 0.2}, "what": "one cell of amorphous B₀.₉Si₀.₁O₁.₁₃N₀.₂₈", "formula": "B50N16O63Si6", "method": "Quenched from the melt with the learned potential PET-MAD, which also gave the vibrations, and relaxed with its cell in r²SCAN (our DFT code). The gap with vibrations is from one snapshot, so its difference from the gap at rest is noisy. A gap is at Γ. It passes over one filled level for every 20 anions, and up to as many empty ones that are spread over fewer than ten atoms. The optical permittivity is from r²SCAN in VASP.", "check_against_measurements": {"summary": "This method failed its check, against internal photoemission from one group on 12 channels and photoemission from seven groups on silicon. Between channels, a change in the insulator's conduction edge over the channel's valence edge was 0.68 eV off (root mean square), where 0.5 was allowed and predicting no change gives 0.70. A change of insulator was 0.69 eV off for electrons, against 0.64, and 0.87 for holes, against 0.92. Without silica, both were about twice as far off as predicting no change. Against internal photoemission, the conduction edges of insulators other than silica lay 0.5 eV too low on silicon, on average, and 0.5 eV too high on germanium. Barriers for holes were 0.7 eV too high on average, and Al₂O₃'s and HfO₂'s on silicon 0.9 to 2.3 eV too high. Nine of the alloy channels weren't compared, SiGe among them. The channel's gap, which the barrier for electrons subtracts, is unchecked, as are the density, the permittivity and the bonds.", "properties": {}}, "caveats": ["By our own rule, a cell is partly crystallised if its cations' strongest Bragg peak is over half a perfect crystal's. Glassy ones have 0.15 to 0.4 of it, and some lie between.", "The hybrid's gaps of these glasses can miss those of real films by about 2 eV either way. Silica's is 9.9 eV against a measured 8.9 (Afanas'ev and Stesmans, 2000)."], "quench_ps": 13.8, "partly_crystallised": false, "density_g_cm3": 1.549, "optical_permittivity_zz": 2.124, "gap_ev": {"r2scan": 5.27, "hse06": 6.097, "dielectric_dependent_pbe0": 8.728, "dielectric_dependent_pbe0_with_vibrations": 8.527}, "cations": {"B": {"anions_around": 2.82, "median_bond_angstrom": 1.37}, "Si": {"anions_around": 4.0, "median_bond_angstrom": 1.619}}, "largest_force_left_ev_angstrom": 0.038, "structure_from_learned_potential": {"lattice_angstrom": [[12.628, 0.0, 0.0], [0.0, 12.628, 0.0], [0.0, 0.0, 12.628]], "sites_fractional": [["O", 0.494, 0.2694, 0.6401], ["O", 0.6724, 0.1256, 0.9922], ["B", 0.0947, 0.8115, 0.2968], ["O", 0.1241, 0.2809, 0.2221], ["O", 0.2126, 0.1628, 0.4768], ["Si", 0.5813, 0.5549, 0.4106], ["O", 0.5769, 0.536, 0.2848], ["B", 0.1067, 0.1317, 0.8334], ["B", 0.934, 0.1349, 0.107], ["O", 0.6308, 0.7148, 0.8799], ["N", 0.3089, 0.8772, 0.3114], ["B", 0.7577, 0.533, 0.5345], ["B", 0.3013, 0.2255, 0.0105], ["B", 0.8127, 0.9529, 0.3021], ["N", 0.2381, 0.3195, 0.9893], ["O", 0.5245, 0.4638, 0.484], ["B", 0.7555, 0.6973, 0.0587], ["B", 0.4987, 0.3631, 0.6939], ["N", 0.1458, 0.733, 0.5649], ["B", 0.96, 0.0838, 0.3669], ["N", 0.1351, 0.1573, 0.7309], ["O", 0.5523, 0.3681, 0.7874], ["B", 0.4499, 0.4929, 0.5582], ["O", 0.5842, 0.8869, 0.9391], ["B", 0.9457, 0.7076, 0.3762], ["N", 0.2416, 0.0606, 0.3032], ["O", 0.5982, 0.0634, 0.5147], ["N", 0.3107, 0.7683, 0.6828], ["O", 0.8356, 0.1098, 0.0716], ["B", 0.248, 0.6158, 0.9862], ["O", 0.4883, 0.472, 0.9288], ["O", 0.163, 0.7293, 0.2732], ["O", 0.8967, 0.0304, 0.3007], ["B", 0.1354, 0.2364, 0.6692], ["O", 0.7333, 0.8988, 0.5493], ["O", 0.3108, 0.2964, 0.2629], ["B", 0.2255, 0.1084, 0.3912], ["B", 0.6884, 0.5259, 0.7326], ["B", 0.2812, 0.4217, 0.0139], ["B", 0.8984, 0.0752, 0.55], ["O", 0.427, 0.8169, 0.0584], ["B", 0.2211, 0.9516, 0.29], ["O", 0.3469, 0.6542, 0.0101], ["B", 0.8717, 0.3868, 0.8844], ["B", 0.0328, 0.4236, 0.8047], ["O", 0.5563, 0.2642, 0.0403], ["B", 0.076, 0.6487, 0.9183], ["B", 0.4049, 0.0906, 0.9275], ["B", 0.3838, 0.9274, 0.3744], ["O", 0.3196, 0.6801, 0.3969], ["B", 0.4701, 0.4686, 0.0352], ["O", 0.3924, 0.9828, 0.9326], ["B", 0.846, 0.7087, 0.7411], ["Si", 0.2251, 0.2917, 0.4933], ["B", 0.7767, 0.8781, 0.646], ["O", 0.3748, 0.4308, 0.0704], ["B", 0.8203, 0.7525, 0.2391], ["O", 0.7953, 0.0964, 0.5246], ["O", 0.5046, 0.6585, 0.4262], ["O", 0.4194, 0.7988, 0.8496], ["O", 0.3529, 0.2027, 0.1021], ["O", 0.226, 0.5103, 0.985], ["O", 0.0151, 0.4271, 0.698], ["O", 0.7319, 0.6081, 0.9965], ["O", 0.702, 0.5664, 0.4476], ["N", 0.988, 0.641, 0.4638], ["B", 0.6508, 0.8009, 0.9449], ["B", 0.4013, 0.6382, 0.4518], ["B", 0.0629, 0.1034, 0.972], ["B", 0.2064, 0.3077, 0.2868], ["O", 0.7784, 0.9616, 0.7214], ["O", 0.6309, 0.3743, 0.2095], ["Si", 0.29, 0.7444, 0.2907], ["B", 0.4942, 0.06, 0.4875], ["O", 0.5438, 0.504, 0.105], ["O", 0.8611, 0.5002, 0.5168], ["O", 0.723, 0.985, 0.3605], ["O", 0.8592, 0.6849, 0.3234], ["N", 0.0878, 0.2055, 0.9235], ["O", 0.1195, 0.3784, 0.8476], ["B", 0.5628, 0.4547, 0.8534], ["O", 0.8323, 0.1093, 0.8171], ["O", 0.0846, 0.0363, 0.8863], ["O", 0.6885, 0.1787, 0.1731], ["O", 0.4826, 0.2337, 0.2317], ["Si", 0.7092, 0.0087, 0.4839], ["B", 0.7334, 0.1386, 0.0823], ["B", 0.1442, 0.3037, 0.9239], ["Si", 0.4583, 0.876, 0.9494], ["O", 0.1704, 0.6854, 0.9589], ["O", 0.3548, 0.7025, 0.1893], ["O", 0.7261, 0.7962, 0.0202], ["O", 0.3771, 0.5704, 0.5336], ["B", 0.3794, 0.2444, 0.1979], ["O", 0.865, 0.6329, 0.8065], ["O", 0.3162, 0.1525, 0.9308], ["B", 0.8444, 0.0433, 0.7267], ["N", 0.9412, 0.4635, 0.8696], ["B", 0.4267, 0.2415, 0.5596], ["N", 0.816, 0.8596, 0.2474], ["O", 0.0262, 0.1657, 0.3342], ["B", 0.228, 0.7473, 0.6243], ["O", 0.795, 0.6842, 0.1549], ["O", 0.0068, 0.7959, 0.3548], ["O", 0.4316, 0.1479, 0.5091], ["N", 0.7148, 0.5256, 0.6363], ["O", 0.9225, 0.0679, 0.6566], ["B", 0.0649, 0.4057, 0.6051], ["N", 0.6509, 0.5267, 0.8362], ["B", 0.0349, 0.2216, 0.2428], ["O", 0.1215, 0.9132, 0.2706], ["B", 0.0696, 0.6875, 0.5141], ["B", 0.6739, 0.6182, 0.9071], ["N", 0.4477, 0.9729, 0.4361], ["N", 0.8184, 0.7802, 0.6757], ["B", 0.3753, 0.7255, 0.0861], ["Si", 0.5899, 0.2615, 0.1664], ["O", 0.9737, 0.0636, 0.4751], ["N", 0.816, 0.2984, 0.8893], ["O", 0.3453, 0.311, 0.5318], ["O", 0.1866, 0.3488, 0.3865], ["O", 0.0169, 0.077, 0.0641], ["O", 0.045, 0.4685, 0.52], ["O", 0.5037, 0.1319, 0.9151], ["O", 0.4501, 0.4539, 0.6583], ["N", 0.1386, 0.3175, 0.5953], ["B", 0.8237, 0.2019, 0.8537], ["B", 0.5835, 0.4712, 0.2006], ["O", 0.0602, 0.6078, 0.8177], ["B", 0.5767, 0.1751, 0.9809], ["B", 0.9529, 0.5867, 0.8651], ["B", 0.9593, 0.5329, 0.5001], ["O", 0.954, 0.2193, 0.1704], ["B", 0.3641, 0.784, 0.7679], ["O", 0.9794, 0.6389, 0.9657]]}, "structure_after_r2scan": {"lattice_angstrom": [[12.674, 0.109, 0.05], [0.109, 12.892, -0.02], [0.05, -0.02, 12.74]], "sites_fractional": [["O", 0.4951, 0.2766, 0.6328], ["O", 0.675, 0.1267, 0.9723], ["B", 0.1071, 0.8131, 0.3035], ["O", 0.1154, 0.2674, 0.2285], ["O", 0.215, 0.1694, 0.4948], ["Si", 0.6011, 0.5395, 0.4017], ["O", 0.6021, 0.5059, 0.2811], ["B", 0.1091, 0.1407, 0.8323], ["B", 0.9305, 0.1288, 0.1001], ["O", 0.6144, 0.7074, 0.879], ["N", 0.3219, 0.8905, 0.3124], ["B", 0.77, 0.5318, 0.5358], ["B", 0.2949, 0.2215, 0.0085], ["B", 0.813, 0.9391, 0.3042], ["N", 0.2341, 0.317, 0.9892], ["O", 0.5364, 0.4608, 0.4794], ["B", 0.7339, 0.6926, 0.0619], ["B", 0.5033, 0.3674, 0.6875], ["N", 0.1495, 0.7457, 0.5435], ["B", 0.96, 0.0642, 0.3621], ["N", 0.137, 0.1731, 0.7328], ["O", 0.5528, 0.369, 0.7823], ["B", 0.4682, 0.5005, 0.5545], ["O", 0.5552, 0.8737, 0.9356], ["B", 0.9502, 0.7054, 0.363], ["N", 0.2373, 0.0628, 0.3255], ["O", 0.6079, 0.0801, 0.5088], ["N", 0.3015, 0.7953, 0.6699], ["O", 0.8328, 0.1121, 0.0611], ["B", 0.2432, 0.6075, 0.9995], ["O", 0.4954, 0.4659, 0.93], ["O", 0.1845, 0.7372, 0.2945], ["O", 0.8966, 0.0147, 0.2964], ["B", 0.1395, 0.2531, 0.6751], ["O", 0.7248, 0.9152, 0.5735], ["O", 0.3016, 0.2822, 0.2649], ["B", 0.226, 0.111, 0.4123], ["B", 0.6896, 0.5296, 0.7292], ["B", 0.2805, 0.4149, 0.0115], ["B", 0.9087, 0.064, 0.5456], ["O", 0.3967, 0.8172, 0.0565], ["B", 0.2268, 0.957, 0.3033], ["O", 0.3388, 0.6439, 0.0309], ["B", 0.8677, 0.398, 0.886], ["B", 0.0297, 0.4335, 0.8116], ["O", 0.5364, 0.2382, 0.0316], ["B", 0.069, 0.6461, 0.9344], ["B", 0.4001, 0.0851, 0.923], ["B", 0.3994, 0.9432, 0.3673], ["O", 0.3547, 0.7084, 0.4088], ["B", 0.4709, 0.4572, 0.0339], ["O", 0.3727, 0.9836, 0.9366], ["B", 0.839, 0.7255, 0.7593], ["Si", 0.2257, 0.297, 0.497], ["B", 0.7727, 0.8966, 0.6674], ["O", 0.3758, 0.4179, 0.0633], ["B", 0.8155, 0.7482, 0.2344], ["O", 0.8069, 0.0944, 0.5248], ["O", 0.5323, 0.6479, 0.4074], ["O", 0.3829, 0.7997, 0.8524], ["O", 0.3279, 0.1871, 0.1038], ["O", 0.2273, 0.5042, 0.9852], ["O", 0.0229, 0.4422, 0.705], ["O", 0.7177, 0.6056, 0.9959], ["O", 0.7198, 0.5475, 0.4426], ["N", 0.9941, 0.6452, 0.4535], ["B", 0.6232, 0.7903, 0.9475], ["B", 0.4331, 0.6487, 0.4493], ["B", 0.0626, 0.1045, 0.9661], ["B", 0.1972, 0.2949, 0.2905], ["O", 0.789, 0.9828, 0.7344], ["O", 0.6136, 0.3441, 0.1981], ["Si", 0.3104, 0.7587, 0.3026], ["B", 0.5065, 0.0778, 0.4752], ["O", 0.5392, 0.4884, 0.1091], ["O", 0.8772, 0.5101, 0.5289], ["O", 0.7321, 0.9713, 0.3749], ["O", 0.8638, 0.6809, 0.3133], ["N", 0.0855, 0.2073, 0.9255], ["O", 0.1085, 0.3812, 0.8591], ["B", 0.565, 0.4526, 0.8493], ["O", 0.8611, 0.1329, 0.8051], ["O", 0.091, 0.0436, 0.878], ["O", 0.6724, 0.1544, 0.1577], ["O", 0.4671, 0.2079, 0.2227], ["Si", 0.7154, 0.0126, 0.4915], ["B", 0.7281, 0.1312, 0.0669], ["B", 0.1383, 0.3047, 0.9286], ["Si", 0.4298, 0.8725, 0.9487], ["O", 0.1617, 0.675, 0.981], ["O", 0.3668, 0.7075, 0.2008], ["O", 0.6902, 0.7867, 0.0289], ["O", 0.4078, 0.5874, 0.5337], ["B", 0.363, 0.2256, 0.1968], ["O", 0.8613, 0.6445, 0.8152], ["O", 0.3229, 0.1603, 0.9243], ["B", 0.8615, 0.0552, 0.7258], ["N", 0.9348, 0.4742, 0.8711], ["B", 0.4318, 0.253, 0.5494], ["N", 0.8084, 0.8521, 0.2444], ["O", 0.0205, 0.1489, 0.3332], ["B", 0.2257, 0.7692, 0.6061], ["O", 0.7827, 0.681, 0.1524], ["O", 0.0098, 0.7908, 0.3382], ["O", 0.4421, 0.1653, 0.4925], ["N", 0.7193, 0.5307, 0.6343], ["O", 0.9376, 0.0606, 0.6499], ["B", 0.0753, 0.4226, 0.6138], ["N", 0.6486, 0.5262, 0.8314], ["B", 0.0289, 0.2059, 0.2444], ["O", 0.1303, 0.9148, 0.2841], ["B", 0.076, 0.6956, 0.4969], ["B", 0.6633, 0.6149, 0.9053], ["N", 0.4631, 0.9927, 0.4235], ["N", 0.8056, 0.7985, 0.7007], ["B", 0.366, 0.7236, 0.0955], ["Si", 0.5721, 0.2351, 0.1556], ["O", 0.9774, 0.0386, 0.4678], ["N", 0.8167, 0.3093, 0.8902], ["O", 0.3468, 0.3197, 0.5258], ["O", 0.179, 0.3399, 0.3882], ["O", 0.0126, 0.0726, 0.0532], ["O", 0.0616, 0.4887, 0.5313], ["O", 0.504, 0.1062, 0.9047], ["O", 0.4612, 0.4596, 0.6522], ["N", 0.1443, 0.332, 0.6012], ["B", 0.8356, 0.218, 0.8486], ["B", 0.5839, 0.4461, 0.1965], ["O", 0.0568, 0.6132, 0.8316], ["B", 0.5715, 0.1589, 0.9668], ["B", 0.9468, 0.5948, 0.873], ["B", 0.9721, 0.545, 0.5044], ["O", 0.9509, 0.2046, 0.1705], ["B", 0.3413, 0.7982, 0.7622], ["O", 0.9698, 0.6391, 0.9765]]}, "run_times": ["r²SCAN and HSE06 on the channel's crystal in our DFT code (8 atoms): 46 s on 16 vCPUs (Intel Xeon).", "melt, quench and vibrations of the glass with PET-MAD, 6 runs (135 atoms): 2,641 to 3,472 s each on 4 vCPUs (AMD EPYC).", "r²SCAN relaxation of the glass in our DFT code, 6 runs (135 atoms): 165 to 1,477 s each on 16 vCPUs (AMD EPYC, Intel Xeon).", "levels of the glass in our DFT code, once with HSE06 and twice with dielectric-dependent PBE0, 6 runs (135 atoms): 257 to 889 s each on 16 vCPUs (AMD EPYC, Intel Xeon).", "melt and quench of the insulator on the channel with PET-MAD, 10 runs (270 atoms): 627 to 1,609 s each on 16 vCPUs (AMD EPYC, Intel Xeon).", "r²SCAN relaxation of the stack in our DFT code, 10 runs (270 atoms): 295 to 1,028 s each on 16 vCPUs (AMD EPYC, Intel Xeon)."]}